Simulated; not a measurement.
{"formula": "LaScSi", "space_group": "P4/nmm", "property": "orbital make-up of the electronic states", "method": {"name": "r²SCAN, with Löwdin's projections of the states", "program": "our DFT code", "known_error": "In our tests on 61 crystals, our DFT code and VASP agreed within 0.05 eV on a centre and 1 point on a share nine times in ten, but another choice of orbitals often changes a share by 10 to 60% of itself, and typically moves a centre by 0.1 eV, or by 0.3 for an early metal's d and 0.7 for a metal's p."}, "notes": ["Our DFT code projects the states on free atoms' orbitals, made orthogonal by Löwdin's method, and our own script averages over energy, so counts and shares are approximate.", "A shell's centre is the mean energy of the middle 80% of its filled states, over all its element's atoms, and its marks are the means around their 10% and 90% points. Its count includes its share of the bonds, so a formally empty shell has one too.", "Energies are from the Fermi level, and states are counted down to −12 eV, or −17 for La 5d, Sc 3d and Si 3p. A shell may have gaps between its marks, so its centre is a mean and needn't be a level. Weight in a distant band can pull a mark far out, and the centre too.", "Densities of states are of both spins, and are converged to about 5%, except beside narrow peaks and in dips. Those at the Fermi level are averaged over about 0.1 eV, so beside a steep edge they take in its tail.", "The rest of the states lies in shells that aren't named, such as most elements' outer s, or in no orbital, as between the atoms. Most metals' empty p shells aren't projected on, so their neighbours' counts and shares take in part of that weight.", "The d shells of La and Sc are wide enough to take in part of the neighbours' states, so their weight in the filled states and at the Fermi level can be too high.", "The f shell of La is empty in the free atom, so its count is mixed in from other states, and its weight in the filled states and at the Fermi level depends much on the projection.", "The remaining notes are on the crystal's structure and ground state.", "r²SCAN can give a metal moments that are too large, or that the real one lacks, and can choose the wrong order."], "structure": {"origin_choice": 2, "cell": {"a": 4.38, "c": 7.994}, "sites": [["La", "2c", 0.25, 0.25, 0.3581], ["Sc", "2a", 0.75, 0.25, 0], ["Si", "2c", 0.25, 0.25, 0.7722]], "relaxed_in": "r²SCAN", "starting_structure": "a calculated one from the Alexandria database"}, "values": {"filled_shells": {"La 5d": {"electrons_per_atom": 2.2, "centre_eV": -1.78, "lower_mark_eV": -5.3, "upper_mark_eV": -0.5}, "La 4f": {"electrons_per_atom": 0.1, "centre_eV": -1.48, "lower_mark_eV": -3.8, "upper_mark_eV": -0.3}, "Sc 3d": {"electrons_per_atom": 1.8, "centre_eV": -1.67, "lower_mark_eV": -4.7, "upper_mark_eV": -0.4}, "Si 3p": {"electrons_per_atom": 3.2, "centre_eV": -2.18, "lower_mark_eV": -3.4, "upper_mark_eV": -1.3}}, "states_at_the_fermi_level_per_eV_per_atom": 0.6, "mean_states_per_eV_per_atom_in_ranges_from_the_fermi_level": {"−1.5 to 0 eV": 0.51, "−0.3 to 0 eV": 0.35, "0 to 0.3 eV": 1.08, "0 to 1.5 eV": 1.16}, "shares_at_the_fermi_level_percent": {"Sc 3d": 46, "La 5d": 36, "Si 3p": 5, "La 4f": 4, "the rest": 9}, "states_at_the_fermi_level_per_eV_per_atom_of_its_element": {"La 5d": 0.64, "La 4f": 0.069, "Sc 3d": 0.82, "Si 3p": 0.092}}, "ground_state": {"method": "r²SCAN", "program": "our DFT code", "energy_above_hull_meV_per_atom": 0, "magnetic_order": "ferromagnetic"}, "notes_on_the_results": {"notes": ["Within 1.5 eV of the Fermi level the density of states, per eV and atom and averaged over about 0.1 eV, is highest (1.49) at the upper end of that range. Within 1.5 eV of the Fermi level it is lowest (0.25) at −1.35 eV."]}, "run_times": {"this_property": ["Our DFT code, r²SCAN single point with density of states (6 atoms, 320 k-points, 2,025-point k-mesh for the density of states, spin-polarised): 34 s on 16 vCPUs (Intel Xeon)."]}}